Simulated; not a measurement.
{"formula": "KSrBP2O8", "space_group": "Cc", "property": "refractive index and optical absorption", "method": {"name": "r²SCAN by independent particles, moved to HSE06's gap, without excitons, local fields, phonons or spin–orbit coupling", "program": "dft", "known_error": "In our tests on 54 crystals with direct gaps over 1.2 eV, it missed the refractive index measured below the gap by 3% on average, while Abbe numbers were about a quarter too high, and absorption near the edge was often only half the measured."}, "notes": ["The onsets share the error of HSE06's gap. In our tests on 19 crystals other than halides to which it gave over 6 eV, HSE06 missed the measured gap, mostly an edge of absorption, by 0.65 eV on average, and was usually too narrow.", "The remaining notes are on the crystal's structure and ground state.", "The gap in r²SCAN is typically 20 to 30% too narrow, by our tests."], "values": {"refractive_index_at_long_wavelengths": 1.56, "electronic_permittivity": 2.44, "refractive_index_at_589_nm": 1.57, "refractive_index_at_589_nm_by_polarisation": {"nearly perpendicular to the ab plane": 1.56, "at 9° from a": 1.57, "along b": 1.58}, "birefringence_at_long_wavelengths": 0.015, "birefringence_at_589_nm": 0.015, "abbe_number": 85, "onset_of_direct_absorption_at_1_per_μm_eV": 7.98, "onset_above_band_gap_eV": 0.73, "onset_of_direct_absorption_at_10_per_μm_eV": 8.97, "direct_absorption_at_589_nm_per_μm": 0, "efficiency_of_an_ideal_solar_cell_0.5_μm_thick_by_direct_absorption_percent": 0.0}, "structure": {"cell": {"a": 9.974, "b": 10.058, "c": 8.453, "beta": 123.05}, "sites": [["K", "4a", 0, 0.0822, 0], ["Sr", "4a", 0.0953, 0.3044, 0.4827], ["B", "4a", 0.4158, 0.1486, 0.223], ["P", "4a", 0.2445, 0.3465, 0.9714], ["P", "4a", 0.3459, 0.0706, 0.4883], ["O", "4a", 0.073, 0.2869, 0.8284], ["O", "4a", 0.1682, 0.0803, 0.4043], ["O", "4a", 0.2384, 0.4892, 0.0195], ["O", "4a", 0.3001, 0.2575, 0.1504], ["O", "4a", 0.344, 0.3228, 0.8887], ["O", "4a", 0.3814, 0.0583, 0.3291], ["O", "4a", 0.4386, 0.182, 0.6247], ["O", "4a", 0.4136, 0.071, 0.0755]], "relaxed_in": "r²SCAN", "starting_structure": "a calculated one from the Materials Project"}, "ground_state": {"method": "r²SCAN", "program": "dft", "energy_above_hull_meV_per_atom": 0, "magnetic_order": "none"}, "notes_on_the_results": {"notes": ["Every transition is moved up by 1.14 eV, which makes the least direct gap 7.30 eV, as in HSE06. The band gap in HSE06 is 7.25 eV, and without phonons nothing is absorbed between the two.", "The transition across r²SCAN's least direct gap, at Γ, is weak: its Kane energy 2|p|²/m is 0.07 eV, as a mean over polarisations. The first transition at that point whose mean Kane energy is 1 eV or more lies 1.36 eV higher.", "Direct absorption that is under 1 per μm, but can still matter in a thick piece, begins at the least direct gap of 7.30 eV.", "Some polarisation reaches 1 per μm at 7.69 eV, and at 8.27 eV all of them do, a spread of 0.58 eV. The first polarisation lies nearly perpendicular to the bc plane and the last at 15° from c, 69° apart.", "Up to 14 eV, the mean ε₂, smoothed by 0.1 eV, has a peak of 2.7 at 12.6 eV."]}, "run_times": {"this_property": ["HSE06 single point with band energies (26 atoms, 16 k-points, bands at 2 k-points): 20 s on 16 vCPUs (AMD EPYC).", "r²SCAN single point with independent-particle optics (26 atoms, 60 k-points, 172 bands, k·p interpolation between the k-points): 50 s on 16 vCPUs (AMD EPYC).", "r²SCAN single point with independent-particle optics (26 atoms, 60 k-points, 1 k-point for the optics, 63 empty bands): 18 s on 16 vCPUs (AMD EPYC).", "Together these used 23 vCPU-minutes."]}}